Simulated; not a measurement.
{"formula": "Zr5Ti", "space_group": "Amm2", "property": "Bader charges", "method": {"name": "r²SCAN, with Bader's analysis of the density", "program": "our DFT code", "known_error": "In our tests on over 100 crystals, our DFT code's and VASP's mean charges of an element differed by 0.01 e in the median, and by about 0.3 e at most, in perchlorates, where our DFT code's match a calculation with all the electrons."}, "notes": ["Sites are numbered by element in the order of the structure's list, and are given only where an element's atoms differ by 0.05 e or more.", "A Bader charge is not an oxidation state: in a salt it's usually smaller, and in an alloy it also counts how the atoms share the space.", "Our own script averages the atoms' charges, and gives any maximum of the density on a bond between two like atoms of a non-metal or metalloid to those atoms.", "Electrons between the atoms, as in an electride, count as an atom's unless the density has a maximum there."], "caution": "The crystal's structure or ground state is in some doubt; see the notes after the results.", "structure": {"cell": {"a": 5.066, "b": 3.208, "c": 16.598}, "sites": [["Zr", "2a", 0, 0, 0], ["Zr", "2a", 0, 0, 0.3298], ["Zr", "2a", 0, 0, 0.6607], ["Zr", "2b", 0.5, 0, 0.2141], ["Zr", "2b", 0.5, 0, 0.888], ["Ti", "2b", 0.5, 0, 0.5525]], "relaxed_in": "r²SCAN", "starting_structure": "a calculated one from the Alexandria database"}, "values": {"mean_charges_e": {"Zr": -0.05, "Ti": 0.23}, "charges_of_unlike_sites_e": {"Zr1": 0.17, "Zr2": -0.02, "Zr3": -0.23, "Zr4": 0.05, "Zr5": -0.2}, "mean_basin_volumes_Å3": {"Zr": 23.3, "Ti": 18.2}}, "ground_state": {"method": "r²SCAN", "program": "our DFT code", "energy_above_hull_meV_per_atom": 47, "magnetic_order": "none"}, "notes_on_the_results": {"notes": ["The remaining notes are on the crystal's structure and ground state.", "Another structure of this formula, one from Alexandria in space group P-62m, lies 10 meV per atom below the crystal."]}, "run_times": {"this_property": ["Our DFT code, r²SCAN single point with Bader charges (6 atoms, 630 k-points): 34 s on 4 vCPUs (AMD EPYC)."]}}